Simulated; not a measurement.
{"material": "amorphous SiO₂/largely crystalline HfO₂ with an oxide layer of Hg, at 10.9×10¹⁴ cations/cm²", "family": "thinner and thicker dipole layers between amorphous silica and largely crystalline hafnia", "design": {"dopant": "Hg", "codopant": null, "share": 50, "cations": 12}, "added_cations_1e14_per_cm2": {"Hg": 10.88}, "method": "Learned potentials made this structure. NEP89 quenched the two films, and PET-MAD relaxed them, and then, with every mass set to 25 u, melted the middle of the stack at 5000 K, held it at 3200 K for 4.5 ps, cooled it to 1400 K in 9 ps and then to 100 K, and relaxed it. r²SCAN at 500 eV (PAW, Γ point, dipole correction) then relaxed it for up to 12 steps, towards 0.12 eV/Å. Atoms tagged 0 stayed where the potentials put them, and those tagged 2 moved as one body. The undoped stacks' and crystalline oxides' values were calculated beforehand in the DFT code, with the same PAW files. A threshold shift is the vacuum step of a blank, which is the same stack with a layer of HfO₂, less this stack's. The blank's layer has as many cations as this one. What HSE06 adds to the blank is taken from a blank with eight. No cell was tested for whether bonds still join the silica to the hafnia.", "check_against_measurements": "At this dose the method failed its check. With La, Al and Y, mean shifts from the blank were 0.37 V off, where predicting no shift gives 0.29, though the three came out in the measured order. From the stack with no layer, which wasn't the check's zero, they were 0.20 V off. The measured values were interpolated or scaled from other doses, and the other elements and quantities are unchecked at this one. No measured shift was compared for Hg.", "limits": "There is no silicon channel, gate metal or fixed charge, and the layer was put at the interface by hand. The potentials have no explicit long-range electrostatics. PET-MAD's energies favour large dipoles more than r²SCAN's do, so it probably exaggerates differences between layers. The slab's free faces can set its gap. The melt's height is fixed by an assumed volume for each oxide, which the added thickness mostly repeats.", "note": "This is one small glass. Its step scatters from glass to glass by 0.6 to 1.2 V, depending on the layer, so only the mean of many is a prediction. A state's shares are as the DFT code divides it among the atoms, and another division would give other shares.", "zero_of_the_shifts": "The blank only adds HfO₂ to HfO₂, which should shift nothing, yet its vacuum step lies 0.41 ± 0.05 V from that of the stack with no layer, for an unknown cause. So the zero of these shifts is unsure by about that much, and those from the blank were mostly more negative than the measured ones.", "left_out_of_the_mean_because": "the gap was under 0.2 eV", "r2SCAN": {"vacuum_step_hafnia_less_silica_eV": -0.687, "slab_gap_eV": 0.14, "highest_filled_state_shares": {"O": 0.74, "Si": 0.0, "Hf": 0.04, "Hg": 0.22}, "lowest_empty_state_shares": {"O": 0.71, "Si": 0.0, "Hf": 0.02, "Hg": 0.27}, "threshold_shift_V": -0.765, "largest_force_left_eV_per_angstrom": 0.149, "dopants": {"Hg": {"effective_coordination_number": 2.96, "oxygen_bond_angstrom": 2.144, "share_of_its_oxygens_on_Si": 0.36, "share_of_its_oxygens_on_Hf": 0.64}}, "Si_O_Si_bridges": 43, "oxygens_on_one_Si": 10, "O_O_bonds": 0}, "structure_from_the_learned_potentials": {"cell_angstrom": [10.5, 10.5, 30.0], "elements": "O Si O Si O O Si Si O Si O Si O O O O Si O O O O Si Si O O O Si O O O O O Si O O O O Si O O O O Si O O Si Si Si O O O Si O O Si O O O O O O Si Si O O O O O Si Si Si Si O O O O O Hf O Hf O Hf O O O O Hf O O O Hf O O O Hf Hf O O O O O Hf O O O Hf O O O O O Hf Hf Hf Hf Hf Hf O O Hf O O O O Hf Hf O Hf O O Hf O Hf O O O O Hf Hf Hf O O O O Hg O O O O Hg Hg Hg O O Hg O Hg O Hg O O Hg O Hg Hg O Hg Hg", "tags": "110001111000001110101000011001101010100010010100000011001001111111111100121211121111221212211211111221221222122112122122212212122222111122121211111111111111111111111111", "positions_angstrom": [[3.283, 1.976, 12.747], [7.057, 3.311, 13.809], [5.775, 4.204, 5.438], [0.482, 7.724, 6.082], [7.397, 4.171, 7.448], [2.216, 3.222, 9.696], [6.614, 10.388, 11.358], [4.808, 2.223, 12.352], [5.652, 4.072, 17.016], [7.151, 4.893, 6.002], [1.87, 5.605, 8.317], [2.647, 4.184, 8.328], [4.549, 8.046, 6.34], [10.038, 4.964, 7.313], [6.991, 2.715, 9.572], [5.116, 6.959, 10.846], [6.259, 6.59, 9.77], [0.224, 9.252, 5.537], [7.509, 7.671, 9.653], [6.677, 8.81, 7.452], [8.165, 2.635, 14.756], [1.114, 0.074, 5.99], [10.056, 5.0, 5.682], [2.691, 8.866, 8.243], [0.391, 0.531, 7.358], [0.948, 2.024, 11.609], [6.638, 3.713, 10.834], [0.072, 7.45, 7.657], [1.223, 1.496, 5.209], [10.43, 6.164, 9.908], [1.328, 8.378, 10.399], [8.544, 4.627, 5.178], [2.462, 9.368, 9.775], [0.797, 4.043, 5.202], [1.513, 10.462, 13.105], [3.434, 2.932, 5.493], [6.87, 10.19, 9.749], [5.918, 7.465, 6.971], [4.088, 4.281, 7.592], [10.306, 6.548, 5.2], [3.798, 7.935, 13.034], [8.363, 1.619, 7.543], [0.286, 5.98, 8.338], [5.083, 3.495, 11.336], [2.669, 10.062, 6.043], [5.458, 4.991, 15.683], [9.507, 0.617, 8.166], [7.537, 9.067, 8.798], [5.611, 6.534, 8.263], [2.092, 7.518, 6.03], [8.942, 9.605, 8.27], [4.738, 3.371, 6.396], [7.513, 3.545, 12.22], [10.202, 1.486, 9.433], [7.131, 2.637, 7.933], [1.788, 3.089, 7.455], [1.89, 5.968, 11.68], [5.706, 2.26, 7.166], [6.842, 6.506, 6.034], [3.953, 4.979, 15.051], [6.024, 9.034, 12.038], [1.704, 1.575, 12.975], [4.606, 8.266, 11.713], [8.023, 0.247, 12.083], [6.877, 5.189, 10.237], [3.814, 9.204, 10.633], [5.482, 1.004, 11.541], [2.084, 0.454, 9.773], [1.242, 1.846, 10.018], [0.797, 6.972, 11.091], [1.808, 2.898, 5.818], [3.081, 8.616, 6.678], [7.068, 8.451, 18.881], [2.044, 9.064, 24.818], [9.039, 2.795, 21.016], [5.544, 9.062, 24.814], [0.327, 0.066, 19.222], [0.375, 6.943, 20.602], [1.781, 5.086, 17.426], [3.795, 2.665, 24.38], [2.308, 10.258, 17.18], [3.78, 1.756, 20.677], [3.723, 3.099, 19.054], [1.998, 2.752, 20.866], [3.797, 4.134, 22.99], [7.297, 4.133, 22.999], [5.549, 4.272, 19.242], [2.053, 6.622, 24.763], [5.347, 8.183, 21.094], [0.294, 4.137, 23.002], [7.294, 2.66, 24.385], [1.158, 7.877, 18.686], [5.572, 0.341, 21.22], [9.044, 6.62, 24.77], [3.859, 6.879, 20.648], [0.279, 1.595, 20.643], [9.328, 7.918, 17.461], [10.4, 5.682, 19.004], [2.125, 8.091, 20.952], [2.048, 3.813, 24.81], [7.299, 1.408, 22.799], [2.174, 9.515, 19.421], [3.803, 6.663, 22.804], [0.287, 1.411, 22.804], [2.048, 5.485, 20.924], [5.547, 5.252, 23.287], [0.292, 9.383, 23.005], [7.298, 6.661, 22.808], [3.952, 5.628, 18.998], [3.793, 9.383, 22.998], [9.043, 3.812, 24.818], [9.029, 4.255, 19.611], [2.056, 4.224, 19.262], [3.796, 7.914, 24.391], [0.504, 6.652, 17.214], [0.294, 7.916, 24.398], [9.045, 5.253, 23.294], [3.878, 0.307, 19.274], [5.546, 1.369, 24.75], [7.295, 7.913, 24.394], [3.794, 1.408, 22.799], [8.977, 0.28, 21.024], [7.297, 9.38, 23.0], [5.546, 6.619, 24.764], [8.83, 9.636, 19.013], [0.293, 2.665, 24.388], [5.587, 2.814, 20.722], [5.546, 10.496, 23.281], [0.297, 6.664, 22.813], [9.043, 9.064, 24.822], [2.043, 10.5, 23.287], [5.542, 3.811, 24.811], [5.504, 9.515, 19.652], [3.919, 8.309, 18.96], [7.336, 5.412, 19.052], [9.26, 5.479, 21.212], [2.043, 1.373, 24.755], [9.043, 0.0, 23.288], [7.315, 1.654, 20.676], [2.048, 5.253, 23.288], [1.819, 7.522, 15.824], [9.041, 1.37, 24.761], [0.238, 3.089, 19.105], [5.354, 5.408, 21.087], [0.365, 0.228, 16.68], [7.465, 2.945, 18.95], [9.413, 8.224, 20.374], [6.072, 0.388, 16.026], [10.309, 7.498, 12.305], [1.926, 8.966, 14.395], [0.191, 4.0, 14.804], [7.478, 2.169, 16.825], [1.116, 2.296, 14.305], [7.133, 0.331, 19.175], [7.469, 6.959, 17.186], [9.931, 5.723, 15.562], [4.162, 0.151, 16.515], [5.665, 6.565, 16.202], [8.81, 7.358, 14.639], [5.661, 2.45, 13.714], [6.596, 4.733, 14.516], [3.554, 6.807, 17.056], [2.052, 0.267, 21.132], [9.308, 9.224, 12.099], [3.065, 5.693, 13.346], [8.887, 0.215, 17.108], [7.368, 7.022, 20.661], [7.312, 9.466, 15.143]]}, "structure_after_r2SCAN": {"cell_angstrom": [10.5, 10.5, 30.0], "elements": "O Si O Si O O Si Si O Si O Si O O O O Si O O O O Si Si O O O Si O O O O O Si O O O O Si O O O O Si O O Si Si Si O O O Si O O Si O O O O O O Si Si O O O O O Si Si Si Si O O O O O Hf O Hf O Hf O O O O Hf O O O Hf O O O Hf Hf O O O O O Hf O O O Hf O O O O O Hf Hf Hf Hf Hf Hf O O Hf O O O O Hf Hf O Hf O O Hf O Hf O O O O Hf Hf Hf O O O O Hg O O O O Hg Hg Hg O O Hg O Hg O Hg O O Hg O Hg Hg O Hg Hg", "tags": "110001111000001110101000011001101010100010010100000011001001111111111100121211121111221212211211111221221222122112122122212212122222111122121211111111111111111111111111", "positions_angstrom": [[3.364, 2.067, 12.734], [7.293, 3.24, 13.536], [5.775, 4.204, 5.438], [0.482, 7.724, 6.082], [7.397, 4.171, 7.448], [2.248, 3.243, 9.689], [6.57, 10.467, 11.265], [4.878, 2.279, 12.277], [5.749, 3.889, 16.444], [7.151, 4.893, 6.002], [1.87, 5.605, 8.317], [2.647, 4.184, 8.328], [4.549, 8.046, 6.34], [10.038, 4.964, 7.313], [6.978, 2.676, 9.538], [5.194, 6.954, 10.847], [6.301, 6.597, 9.74], [0.224, 9.252, 5.537], [7.538, 7.688, 9.658], [6.677, 8.81, 7.452], [8.422, 2.561, 14.435], [1.114, 0.074, 5.99], [10.056, 5.0, 5.682], [2.691, 8.866, 8.243], [0.391, 0.531, 7.358], [1.005, 2.091, 11.578], [6.71, 3.736, 10.734], [0.072, 7.45, 7.657], [1.223, 1.496, 5.209], [10.352, 6.185, 9.881], [1.21, 8.488, 10.319], [8.544, 4.627, 5.178], [2.449, 9.397, 9.754], [0.797, 4.043, 5.202], [1.732, 10.392, 12.708], [3.434, 2.932, 5.493], [6.831, 10.214, 9.679], [5.918, 7.465, 6.971], [4.088, 4.281, 7.592], [10.306, 6.548, 5.2], [3.968, 7.878, 13.05], [8.363, 1.619, 7.543], [0.286, 5.98, 8.338], [5.176, 3.58, 11.313], [2.669, 10.062, 6.043], [5.577, 4.861, 15.177], [9.507, 0.617, 8.166], [7.537, 9.067, 8.798], [5.611, 6.534, 8.263], [2.092, 7.518, 6.03], [8.942, 9.605, 8.27], [4.738, 3.371, 6.396], [7.723, 3.471, 11.975], [10.22, 1.478, 9.44], [7.131, 2.637, 7.933], [1.788, 3.089, 7.455], [1.869, 6.139, 11.538], [5.706, 2.26, 7.166], [6.842, 6.506, 6.034], [4.14, 4.692, 14.475], [6.053, 9.102, 11.976], [1.832, 1.492, 12.835], [4.664, 8.26, 11.687], [7.972, 0.404, 11.972], [6.963, 5.206, 10.157], [3.77, 9.131, 10.639], [5.39, 1.035, 11.392], [2.137, 0.494, 9.744], [1.268, 1.869, 9.982], [0.718, 7.068, 10.981], [1.808, 2.898, 5.818], [3.081, 8.616, 6.678], [7.16, 8.29, 18.198], [2.121, 8.952, 24.055], [9.118, 2.689, 20.293], [5.621, 8.95, 24.051], [0.377, -0.012, 18.416], [0.454, 6.831, 19.917], [1.827, 4.835, 16.646], [3.872, 2.552, 23.617], [2.335, 10.092, 16.439], [3.84, 1.665, 19.939], [3.806, 3.028, 18.358], [2.048, 2.662, 20.107], [3.874, 4.022, 22.226], [7.373, 4.021, 22.235], [5.589, 4.167, 18.553], [2.13, 6.509, 24.0], [5.413, 8.118, 20.313], [0.371, 4.025, 22.239], [7.371, 2.548, 23.622], [1.207, 7.799, 17.897], [5.653, 0.238, 20.438], [9.121, 6.508, 24.007], [3.924, 6.773, 19.902], [0.348, 1.501, 19.893], [9.451, 7.724, 16.886], [10.606, 5.518, 18.354], [2.195, 8.002, 20.135], [2.125, 3.701, 24.047], [7.375, 1.296, 22.036], [2.234, 9.457, 18.625], [3.88, 6.55, 22.041], [0.364, 1.299, 22.041], [2.147, 5.4, 20.21], [5.624, 5.139, 22.523], [0.369, 9.27, 22.242], [7.374, 6.548, 22.045], [3.977, 5.548, 18.252], [3.87, 9.27, 22.235], [9.119, 3.699, 24.055], [9.126, 4.154, 18.902], [2.106, 4.123, 18.539], [3.873, 7.801, 23.628], [0.588, 6.413, 16.521], [0.371, 7.804, 23.635], [9.121, 5.14, 22.531], [3.95, 0.247, 18.488], [5.623, 1.256, 23.987], [7.372, 7.8, 23.631], [3.87, 1.295, 22.036], [9.036, 0.166, 20.227], [7.374, 9.268, 22.237], [5.623, 6.506, 24.001], [8.96, 9.551, 18.337], [0.37, 2.552, 23.625], [5.648, 2.715, 20.025], [5.622, 10.384, 22.518], [0.373, 6.551, 22.05], [9.119, 8.951, 24.059], [2.12, 10.387, 22.524], [5.619, 3.698, 24.048], [5.563, 9.471, 18.87], [3.992, 8.24, 18.203], [7.484, 5.36, 18.2], [9.294, 5.404, 20.454], [2.12, 1.26, 23.992], [9.12, -0.112, 22.525], [7.376, 1.563, 19.96], [2.124, 5.141, 22.525], [1.865, 7.169, 15.085], [9.118, 1.257, 23.998], [0.275, 2.953, 18.344], [5.47, 5.352, 20.307], [0.384, 0.118, 15.839], [7.504, 2.903, 18.311], [9.51, 8.124, 19.669], [6.095, 0.23, 15.352], [10.206, 7.602, 12.189], [1.943, 8.793, 13.894], [0.249, 3.709, 14.59], [7.499, 1.881, 16.33], [1.188, 1.958, 14.252], [7.215, 0.245, 18.382], [7.604, 6.82, 16.518], [9.871, 5.472, 15.086], [4.177, -0.003, 15.776], [5.702, 6.431, 15.705], [8.667, 6.945, 13.962], [5.876, 2.407, 13.548], [6.853, 4.72, 14.127], [3.607, 6.83, 16.37], [2.115, 0.17, 20.337], [9.273, 9.394, 11.965], [3.074, 5.565, 13.025], [8.901, -0.081, 16.322], [7.425, 7.069, 19.991], [7.314, 9.171, 14.702]]}, "run_times": ["melt and quench of 2 cells with the learned potential PET-MAD, 64 runs (168 atoms): 2,185 to 7,542 s each on 4 vCPUs (AMD EPYC, Intel Xeon).", "r²SCAN relaxation, 117 runs (168 atoms): 182 to 1,627 s each on 16 vCPUs (AMD EPYC, Intel Xeon).", "HSE06 single point, 3 runs (168 atoms): 560 to 1,955 s each on 16 vCPUs (AMD EPYC, Intel Xeon)."]}